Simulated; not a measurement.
{"title": "On ZnF₂(101), one Zn atom takes 2 hfac in exchange for the surface's halide", "sort": "ligand exchange", "process": "A model of a step in thermal atomic layer etching. Materials and reagents are varied systematically, so this pair needn't be a known or workable etch.", "surface": "ZnF₂(101). The reacting atom is one of the top Zn atoms, chosen for its low coordination. It starts with 5 F as neighbours, of which no F is terminal.", "notation": "Each energy is that of its equation's right side less the left, so it's negative where energy is released. What isn't in square brackets is a gas. hfac is hexafluoroacetylacetonate.", "series": [{"series": "On fluorides and fluorinated surfaces, a metal atom takes 2 hfac in exchange for the surface's halide", "what_changes": "the surface", "here": "ZnF₂(101)"}, {"series": "On surfaces of ZnF₂, a metal atom takes 2 hfac in exchange for the surface's halide", "what_changes": "the face or the site", "here": "ZnF₂(101)"}, {"series": "On ZnF₂(101), one Zn atom takes 2 of an anionic ligand in exchange for the surface's halide", "what_changes": "the ligand", "here": "hfac"}, {"series": "On ZnF₂(101), one Zn atom takes one hfac after another", "what_changes": "their number", "here": 2}, {"series": "On fluorides and fluorinated surfaces, a metal atom takes as many hfac as its valence", "what_changes": "the surface", "here": "ZnF₂(101)"}], "method": {"slab": "The slab was cut from the crystal, at r²SCAN+rVV10's lattice, as a stoichiometric and nonpolar one whose ending the learned potential PET-MAD chose. Both its sides were relaxed in r²SCAN+rVV10 before its lowest atoms were held. For this record DFT relaxed all but the 20 held atoms of the slab's 120 (Zn₄₀F₈₀), in a periodic cell of 10.92 by 12.18 Å at 98° (1.32 nm²) that is 30 Å high.", "dft": "Plane-wave PAW DFT in our DFT code, with a cutoff of 570 eV (around which the plane waves fade out), the Γ point alone, Gaussian smearing of 0.02 eV and a dipole correction. Each gas is one molecule in a box, at the same cutoff. Structures were converged on r²SCAN+rVV10's own forces, to 0.03 eV/Å unless a doubt says otherwise, by our optimiser, in which a learned potential only chooses the next point. Each energy is then a single point with a search for lower electronic states, magnetic ones included. The values in HSE06-D3(BJ), rev-vdW-DF2, RPBE and ωB97M-V are such single points on r²SCAN+rVV10's structures, and not those methods' own minima or saddles. RPBE has no dispersion term, so can put a state that dispersion binds, as it does a large adsorbed molecule, far too high.", "search": "Each changed surface was searched with the potential PET-MAD-S 1.6, learned from r²SCAN without spin, with D3(BJ) added, in 192 to 480 relaxations from random starts, short hot dynamics, ligands placed anew and hops of anions. Only forms in which every ligand is whole and bonded to the reacting atom, and no other metal atom has moved by over 1.6 Å, were counted. Those counts include a deeper search, from new starts and with more moves of anions, for the surface with 2 hfac on its Zn atom and 2 F fewer and the surface without its Zn atom and 2 F. The vacancy was also searched without the limit on moves, which gained 0.1 eV at most. More starts were then made from these states' forms and their relatives' (with other ligands, or more or fewer, on this slab or a like one), and most were first relaxed and ranked with a second learned potential. Such a start led DFT to the given form of [the surface with 2 hfac on its Zn atom and 2 F fewer]. This record's counts and times leave out that ranking, and the starts that weren't kept. Molecules' shapes and spins were searched with the learned potential OrbMol-v2. DFT relaxed the lowest one or few of each, and its own lowest is given. A lower form may exist.", "crystal": "The bulk crystal is ZnF₂ in the space group P4_2/mnm, relaxed in r²SCAN+rVV10, with a 5×5×7 mesh of k-points."}, "known_errors": ["This sort missed our check against the temperatures at which chlorosilanes and TiCl₄ begin to etch fluoride powders, which tests only an order. Over 17 cases, the energy of an atom's whole removal from one flat face in r²SCAN+rVV10 put 28 of 38 like pairs (74%) in the measured order, where the mark was 75% and chance gives 50%. Those cases rest on seven slabs, and no other ligand or sort of surface was tested.", "A search with twice the effort and another seed led DFT to a form of one of the changed surfaces over 0.1 eV lower in 11 of 46 repeated cases (by up to 1.33 eV). Those repeats were made without any deeper search. On halides, slabs with 1.5 to 2.1 times the atoms changed 12 cases' energies by 0.076 eV on average (2.1% of their mean size), and by at most 0.22. VASP, on the same structures and where it found the same total moments, changed 26 cases' energies by 0.035 eV on average (1.3% of their mean size), and by at most 0.18. A finer k-mesh changed 24 cases' energies by 0.007 eV on average (0.2% of their mean size), and by at most 0.08.", "With two or more ligands on the atom, one search alone can miss a far lower form. ", "Molecules and crystals passed our check of the changes between like cases, against measured or tabulated enthalpies, which include the vibrations that these energies lack. r²SCAN+rVV10's mean errors, with their shares of the enthalpies' mean size, were 0.17 eV (5%) for 19 sublimations of halides, 0.10 eV (9%) for 13 gaseous dimers and adducts, 0.31 eV (33%) for 9 gas reactions that each exchange two to four F for Cl (half of it from InF₃ alone) and 0.33 eV (35%) for 4 reactions that form gaseous acetylacetonates. In the first two groups its values mostly lie above the enthalpies. On r²SCAN+rVV10's structures the four shares were 4, 8, 50 and 52% in HSE06-D3(BJ); 11, 10, 39 and 46% in rev-vdW-DF2; 43, 42, 41 and 53% in RPBE; 4, 5, 35 and 24% in ωB97M-V.", "Energies are electronic ones, extrapolated to no smearing, with no zero-point, thermal or entropy terms and no spin–orbit coupling. They hold for this slab and coverage, and the slab's size wasn't varied for this case.", "These are differences between minima. No barrier was calculated, nor any decomposition of the ligands, and each gas is the one written molecule, though some would condense or form larger ones."], "doubts": ["Some of these results are doubtful; see the notes after them."], "values": [{"quantity": "energy to take up the last ligand from its acid", "definition": "[the surface with 1 hfac on its Zn atom and 1 F fewer] + Hhfac → [the surface with 2 hfac on its Zn atom and 2 F fewer] + HF", "eV": {"r²SCAN+rVV10": -0.45, "HSE06-D3(BJ)": -0.09, "rev-vdW-DF2": -0.07, "RPBE": 1.36, "ωB97M-V": -0.44}, "agreement": "The 4 methods with dispersion agree on the sign, and span 0.38 eV, or 84% of r²SCAN+rVV10's value. RPBE, without dispersion, has the opposite sign to r²SCAN+rVV10."}, {"quantity": "energy for the atom to leave with its ligands", "definition": "[the surface with 2 hfac on its Zn atom and 2 F fewer] → [the surface without its Zn atom and 2 F] + Zn(hfac)₂", "eV": {"r²SCAN+rVV10": 3.55, "HSE06-D3(BJ)": 2.77, "rev-vdW-DF2": 2.48, "RPBE": -0.5, "ωB97M-V": 3.36}, "agreement": "The 4 methods with dispersion agree on the sign, and span 1.07 eV, or 30% of r²SCAN+rVV10's value. RPBE, without dispersion, has the opposite sign to r²SCAN+rVV10."}, {"quantity": "energy for the atom to leave as its plain halide", "definition": "[the starting surface] → [the surface without its Zn atom and 2 F] + ZnF₂", "eV": {"r²SCAN+rVV10": 3.72, "HSE06-D3(BJ)": 3.49, "rev-vdW-DF2": 2.99, "RPBE": 2.06, "ωB97M-V": 3.61}, "agreement": "The 4 methods with dispersion agree on the sign, and span 0.73 eV, or 20% of r²SCAN+rVV10's value. RPBE, without dispersion, has the same sign as r²SCAN+rVV10."}, {"quantity": "energy of the whole removal from this site", "definition": "[the starting surface] + 2 Hhfac → [the surface without its Zn atom and 2 F] + Zn(hfac)₂ + 2 HF", "eV": {"r²SCAN+rVV10": 2.39, "HSE06-D3(BJ)": 2.18, "rev-vdW-DF2": 1.99, "RPBE": 1.34, "ωB97M-V": 2.28}, "agreement": "The 4 methods with dispersion agree on the sign, and span 0.40 eV, or 17% of r²SCAN+rVV10's value. RPBE, without dispersion, has the same sign as r²SCAN+rVV10."}, {"quantity": "energy of the whole removal from the bulk crystal", "definition": "[one Zn atom's share of the bulk crystal] + 2 Hhfac → Zn(hfac)₂ + 2 HF", "eV": {"r²SCAN+rVV10": 1.52, "HSE06-D3(BJ)": 1.27, "rev-vdW-DF2": 1.16, "RPBE": 0.55, "ωB97M-V": 1.4}, "agreement": "The 4 methods with dispersion agree on the sign, and span 0.36 eV, or 24% of r²SCAN+rVV10's value. RPBE, without dispersion, has the same sign as r²SCAN+rVV10."}], "notes": ["In the search for the surface with 2 hfac on its Zn atom and 2 F fewer, the learned potential met a form 0.40 eV below the given one, in which a ligand was no longer bonded to the reacting atom, and which DFT didn't calculate. That form was passed over, so the state may be metastable."], "states": {"about": "All of these are r²SCAN+rVV10's, unless a key names another method. An atom's number is its place in the cell, and a bonded neighbour is any atom within about 1.3 times the sum of the covalent radii. A slab's gap and edges are those of the whole thin slab at its k-points, surface states and underside included, so they aren't the material's own. Where a molecule has no bound empty level, its LUMO is a state of its box. The dipole is the whole cell's, and is positive where its positive end is on top. Numbers differ from state to state. Positions are those of the reacting atom, its ligands and their bonded neighbours, or of the atoms around a vacancy, with the vacuum along +z.", "each": [{"state": "the starting surface", "formula": "Zn₄₀F₈₀", "bonded_neighbours_Å": {"Zn30": "F107 1.92, F105 1.93, F61 2.00, F55 2.03, F82 2.12"}, "bonds_that_tie_it_to_the_surface_Å": {"Zn30": [1.92, 1.93, 2.0, 2.03, 2.12]}, "bader_charges_e": {"Zn30": 1.52}, "gap_eV": {"r²SCAN+rVV10": 3.96, "HSE06-D3(BJ)": 5.72}, "band_edges_from_the_vacuum_eV": {"r²SCAN+rVV10": {"highest_filled": -8.14, "lowest_empty": -4.18}, "HSE06-D3(BJ)": {"highest_filled": -9.4, "lowest_empty": -3.68}}, "dipole_e_Å": 0.01, "positions_Å": "Zn30 4.61 1.11 14.45; F55 6.53 1.00 13.81; F61 3.90 0.89 12.59; F82 4.63 3.14 13.81; F105 2.89 1.53 15.23; F107 4.75 -0.63 15.23"}, {"state": "the surface with 1 hfac on its Zn atom and 1 F fewer", "formula": "Zn₄₀C₅HO₂F₈₅", "other_starts_relaxed_by_dft_lie_higher_by_eV": [0.08, 0.1, 0.11], "bonded_neighbours_Å": {"Zn30": "F106 1.98, F55 2.02, F61 2.03, F82 2.14, O132 2.00, O120 2.14"}, "bonds_that_tie_it_to_the_surface_Å": {"Zn30": [1.98, 2.02, 2.03, 2.14]}, "ligands'_bonds_to_metal_atoms_Å": ["hfac: O120–Zn29 2.06, O120–Zn30 2.14, O132–Zn30 2.00"], "rise_from_its_starting_place_Å": 0.12, "bader_charges_e": {"Zn30": 1.51, "O120": -1.21, "O132": -1.17, "sum over the ligands": -0.71}, "gap_eV": {"r²SCAN+rVV10": 3.43, "HSE06-D3(BJ)": 4.32}, "dipole_e_Å": 0.22}, {"state": "the surface with 2 hfac on its Zn atom and 2 F fewer", "formula": "Zn₄₀C₁₀H₂O₄F₉₀", "other_starts_relaxed_by_dft_lie_higher_by_eV": [0.09, 0.13, 0.19, 0.27], "bonded_neighbours_Å": {"Zn30": "F61 2.00, F82 2.00, F55 2.01, O133 2.06, O119 2.09"}, "bonds_that_tie_it_to_the_surface_Å": {"Zn30": [2.0, 2.0, 2.01]}, "ligands'_bonds_to_metal_atoms_Å": ["hfac: O119–Zn29 2.09, O119–Zn30 2.09, O131–Zn22 2.05", "hfac: O133–Zn30 2.06, O133–Zn34 2.20, O145–Zn34 2.01"], "rise_from_its_starting_place_Å": 0.05, "bader_charges_e": {"Zn30": 1.51, "O119": -1.23, "O131": -1.18, "O133": -1.21, "O145": -1.16, "sum over the ligands": -1.46}, "gap_eV": {"r²SCAN+rVV10": 3.13, "HSE06-D3(BJ)": 4.02}, "band_edges_from_the_vacuum_eV": {"r²SCAN+rVV10": {"highest_filled": -7.21, "lowest_empty": -4.08}, "HSE06-D3(BJ)": {"highest_filled": -7.72, "lowest_empty": -3.7}}, "dipole_e_Å": 0.42, "positions_Å": "Zn22 5.39 4.94 14.63; Zn29 1.31 2.49 14.36; Zn30 4.72 1.32 14.49; Zn34 4.19 -2.40 14.56; F55 6.57 0.99 13.80; F61 3.82 0.90 12.75; F82 4.73 3.14 13.68; O119 2.89 1.68 15.45; C120 2.62 1.79 16.71; C121 1.52 0.82 17.16; F122 1.69 -0.41 16.62; F123 0.34 1.29 16.69; F124 1.42 0.68 18.47; C125 2.99 2.77 17.58; C126 3.68 3.93 17.09; C127 3.42 5.29 17.78; F128 3.02 6.19 16.85; F129 4.54 5.75 18.34; F130 2.47 5.22 18.72; O131 4.43 3.93 16.13; H132 2.55 2.79 18.56; O133 4.74 -0.49 15.50; C134 5.08 -0.56 16.73; C135 6.17 0.43 17.14; F136 6.25 0.64 18.45; F137 5.98 1.62 16.54; F138 7.37 -0.04 16.72; C139 4.64 -1.45 17.68; C140 3.75 -2.52 17.41; C141 3.28 -3.33 18.63; F142 2.65 -2.53 19.50; F143 4.35 -3.86 19.27; F144 2.47 -4.32 18.29; O145 3.31 -2.87 16.31; H146 5.01 -1.35 18.69"}, {"state": "Hhfac", "formula": "C₅H₂O₂F₆", "bonded_neighbours_Å": {"H1": "O14 1.01"}, "bader_charges_e": {"H1": 0.65, "O14": -1.16}}, {"state": "HF", "formula": "HF", "bonded_neighbours_Å": {"H1": "F2 0.92"}, "bader_charges_e": {"H1": 0.72, "F2": -0.72}}, {"state": "the surface without its Zn atom and 2 F", "formula": "Zn₃₉F₇₈", "other_starts_relaxed_by_dft_lie_higher_by_eV": [0.2, 0.35], "bonded_neighbours_Å": {"F60": "Zn31 1.90, Zn28 1.94", "F81": "Zn22 1.90, Zn28 1.96", "F54": "Zn8 1.91, Zn6 2.00", "F104": "Zn33 1.97, Zn39 2.03, Zn31 2.29", "Zn31": "F60 1.90, F95 2.02, F59 2.02, F96 2.03, F94 2.06, F104 2.29", "Zn33": "F105 1.86, F97 1.90, F96 1.95, F104 1.97", "Zn29": "F102 1.90, F90 1.92, F89 1.98, F88 2.08, F99 2.19", "Zn39": "F106 1.91, F103 1.95, F67 1.98, F104 2.03, F90 2.12"}, "gap_eV": {"r²SCAN+rVV10": 3.9, "HSE06-D3(BJ)": 5.65}, "dipole_e_Å": 0.29, "positions_Å": "Zn29 0.64 2.45 14.36; Zn31 3.29 -0.78 11.95; Zn33 4.22 -2.62 14.30; Zn39 0.67 -1.41 14.46; F54 7.04 1.15 13.98; F60 3.85 0.88 12.68; F81 4.53 3.41 13.82; F104 2.66 -1.46 14.05"}, {"state": "Zn(hfac)₂", "formula": "ZnC₁₀H₂O₄F₁₂", "bonded_neighbours_Å": {"Zn1": "O2 1.93, O14 1.93, O28 1.93, O16 1.93"}, "bader_charges_e": {"Zn1": 1.41, "O2": -1.19, "O14": -1.19, "O16": -1.19, "O28": -1.19}, "homo_lumo_gap_eV": {"r²SCAN+rVV10": 3.37, "HSE06-D3(BJ)": 4.3}, "positions_Å": "Zn1 8.50 9.06 11.24; O2 8.10 10.67 12.22; C3 7.67 10.63 13.41; C4 7.42 12.04 14.00; F5 6.97 12.00 15.26; F6 8.56 12.74 13.98; F7 6.52 12.68 13.25; C8 7.42 9.52 14.21; C9 7.62 8.21 13.77; C10 7.32 7.05 14.73; F11 6.88 7.47 15.93; F12 6.38 6.25 14.20; F13 8.42 6.32 14.93; O14 8.04 7.82 12.65; H15 7.06 9.67 15.22; O16 10.29 8.91 10.52; C17 10.50 8.73 9.29; C18 12.00 8.65 8.95; F19 12.61 9.78 9.31; F20 12.56 7.64 9.63; F21 12.23 8.45 7.65; C22 9.57 8.60 8.26; C23 8.20 8.66 8.47; C24 7.26 8.50 7.26; F25 6.45 7.45 7.45; F26 7.92 8.32 6.11; F27 6.50 9.60 7.13; O28 7.57 8.83 9.55; H29 9.94 8.44 7.26"}, {"state": "ZnF₂", "formula": "ZnF₂", "bonded_neighbours_Å": {"Zn1": "F3 1.71, F2 1.71"}, "bader_charges_e": {"Zn1": 1.36, "F3": -0.68}}]}, "notes_on_the_results": {"doubts": ["The relaxation of Zn(hfac)₂ ran out of steps, with a largest force of 0.05 eV/Å."]}, "run_times": ["r²SCAN+rVV10 relaxation in our DFT code, with the learned potential PET-MAD choosing the steps, 16 runs (117 to 146 atoms): 41 to 234 s each on 16 vCPUs (AMD EPYC, AMD EPYC 9755, Intel Xeon).", "r²SCAN+rVV10 single point in our DFT code, with a search for lower electronic states, 16 runs (117 to 146 atoms): 66 to 272 s each on 16 vCPUs (AMD EPYC, AMD EPYC 9755, Intel Xeon, Intel Xeon 6975P-C).", "search for low forms with the learned potential PET-MAD and D3(BJ), 8 runs (117 to 146 atoms): 1,816 to 4,833 s each on 16 vCPUs (AMD EPYC, Intel Xeon).", "rev-vdW-DF2 single point in our DFT code, with a search for lower electronic states, 5 runs (117 to 146 atoms): 72 to 147 s each on 16 vCPUs (AMD EPYC 9755, Intel Xeon).", "RPBE single point in our DFT code, with a search for lower electronic states, 5 runs (117 to 146 atoms): 30 to 92 s each on 16 vCPUs (AMD EPYC, AMD EPYC 9755).", "HSE06-D3(BJ) single point in our DFT code, with a search for lower electronic states, 5 runs (117 to 146 atoms): 14 to 17 s each on one H100.", "ωB97M-V single point in our DFT code, with a search for lower electronic states, 5 runs (117 to 146 atoms): 27 to 47 s each on one H100.", "search for a molecule's low forms with the learned potential OrbMol-v2, 4 runs (2 to 29 atoms): 10 to 498 s each on 8 vCPUs (AMD EPYC).", "r²SCAN+rVV10 relaxation of a molecule in our DFT code, with the learned potential OrbMol-v2 choosing the steps, 4 runs (2 to 29 atoms): 12 to 908 s each on 16 vCPUs (AMD EPYC).", "r²SCAN+rVV10 single point of a molecule in our DFT code, with a search for lower electronic states, 2 runs (15 to 29 atoms): 29 to 57 s each on 16 vCPUs (AMD EPYC).", "rev-vdW-DF2 single point of a molecule in our DFT code, with a search for lower electronic states, 2 runs (15 to 29 atoms): 20 to 35 s each on 16 vCPUs (AMD EPYC).", "RPBE single point of a molecule in our DFT code, with a search for lower electronic states, 2 runs (15 to 29 atoms): 13 to 22 s each on 16 vCPUs (AMD EPYC).", "HSE06-D3(BJ) single point of a molecule in our DFT code, with a search for lower electronic states (15 atoms): 19 s on one H200.", "ωB97M-V single point of a molecule in our DFT code, with a search for lower electronic states, 2 runs (15 to 29 atoms): 22 to 43 s each on one H200.", "r²SCAN+rVV10 single point of a molecule in our DFT code, with a search for lower electronic states, 2 runs (2 to 3 atoms): 30 to 32 s each on 8 vCPUs (AMD EPYC).", "rev-vdW-DF2 single point of a molecule in our DFT code, with a search for lower electronic states, 2 runs (2 to 3 atoms): 16 to 18 s each on 8 vCPUs (AMD EPYC).", "RPBE single point of a molecule in our DFT code, with a search for lower electronic states, 2 runs (2 to 3 atoms): 9 to 10 s each on 8 vCPUs (AMD EPYC).", "HSE06-D3(BJ) single point of a molecule in our DFT code, with a search for lower electronic states, 2 runs (2 to 3 atoms): 19 to 22 s each on 8 vCPUs (AMD EPYC).", "ωB97M-V single point of a molecule in our DFT code, with a search for lower electronic states, 2 runs (2 to 3 atoms): 60 to 66 s each on 8 vCPUs (AMD EPYC).", "HSE06-D3(BJ) single point of a molecule in our DFT code, with a search for lower electronic states (29 atoms): 16 s on one H100.", "r²SCAN+rVV10 single point of the bulk crystal in our DFT code, with a search for lower electronic states (6 atoms): 3 s on 16 vCPUs (AMD EPYC).", "rev-vdW-DF2 single point of the bulk crystal in our DFT code, with a search for lower electronic states (6 atoms): 4 s on 16 vCPUs (AMD EPYC).", "RPBE single point of the bulk crystal in our DFT code, with a search for lower electronic states (6 atoms): 3 s on 16 vCPUs (AMD EPYC).", "HSE06-D3(BJ) single point of the bulk crystal in our DFT code, with a search for lower electronic states (6 atoms): 47 s on 16 vCPUs (AMD EPYC).", "ωB97M-V single point of the bulk crystal in our DFT code, with a search for lower electronic states (6 atoms): 15 s on one H200."]}